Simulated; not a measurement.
{"material": "Mo(110) on NbC(110) (rock salt structure)", "family": "metal films on conducting carbides and nitrides", "design": {"metal": "Mo(110)", "substrate": "NbC(110)"}, "interface": "Mo(110) on NbC(110) (rock salt structure)", "metal_structure": "bcc", "model": "A clean film on a clean face, at 0 K. It is strained to a common cell with at least six of its atoms to a layer, and never to a smaller one or a multiple of that, even where the two lattices match, so it usually meets the face at many different sites. The work of adhesion is the work to part them, or twice the metal's surface energy if that is less. The contact angle follows from it by the Young–Dupré equation.", "method": "r²SCAN+rVV10 with PAW at 450 eV, in the DFT code. The learned potential PET-MAD searched for the face's reconstruction and the film's placing, and DFT relaxed the lowest that it found, with the ceramic's lower half held and the film's outer layers rigid. There is no dipole correction. Each material's crystal and surface energy, and an insulator's band edges, were calculated once beforehand, and aren't among this design's timed runs.", "check_against_measurements": {"summary": "The work of adhesion was compared with published wetting, mostly read at second hand (Samsonov 1980, Xiao 1996, Nicholas 1998, Frage 2002, and others). Nearly all is of liquid drops, whose works were divided by 0.78, the median ratio of the liquids' measured tensions to the calculated surface energies. Only six pairs on these crystals were scored, too few for a verdict. Changes between Ag, Cu, Co and Ni on TiN were 0.89 J/m² off, against 1.68 for predicting none. The one change of substrate was 2.7 J/m² off, against a single doubtful angle for Co on ZrN, so the least change is supported only for a change of metal. On TiN and TiC, Ag, Cu, Co and Sn came out 0.5 to 1.2 J/m² too high. Pairs that reacted in the laboratory or were disputed were left out, though some are allowed here, such as Co on TiC. The angle was not scored, and the height is unchecked. Those six are all on the rock salt structure. Two that were found later, Cu on Mo₂C and Ag on Ti₂SnC, were missed by 0.1 and 0.2 J/m². The second was calculated to wet fully, so its value is just twice silver's surface energy. The other structures are unchecked, as are films of Sb, Bi and compounds.", "properties": {"work of adhesion": {"bar": "missed, with an error in a change of 1.30 J/m² where at most 0.45 was allowed, on 4 independent changes where 8 were needed", "least_change_taken_as_resolved": "1.5 J/m²"}}}, "work_of_adhesion_J_per_m2": 4.84, "work_to_part_J_per_m2": 4.84, "work_to_part_before_sides_relax_J_per_m2": 6.21, "work_to_part_by_PET_MAD_J_per_m2": 4.45, "contact_angle_degrees": 64, "metal_surface_energy_J_per_m2": 3.37, "ceramic_surface_energy_mean_of_both_faces_J_per_m2": 3.48, "first_layer_above_highest_ceramic_atom_angstrom": 1.48, "first_layer_to_nearest_ceramic_atom": {"Mo–Nb": {"least_angstrom": 2.54, "mean_angstrom": 2.77}, "Mo–C": {"least_angstrom": 2.19, "mean_angstrom": 2.4}}, "area_angstrom2": 42.5, "film_principal_strains": [0.0067, 0.0067], "angle_as_laid_between_film_shortest_in_plane_bond_and_face_shortest_repeat_degrees": 15.8, "k_mesh": [5, 3, 1], "structure_relaxed_by_PET_MAD": {"cell_angstrom": [[3.165, 4.475, 0.0], [-6.329, 4.475, 0.0], [0.0, 0.0, 27.662]], "elements": ["Nb", "Nb", "Nb", "C", "C", "C", "Nb", "Nb", "Nb", "C", "C", "C", "Nb", "Nb", "Nb", "C", "C", "C", "Nb", "Nb", "Nb", "C", "C", "C", "Nb", "Nb", "Nb", "C", "C", "C", "Nb", "Nb", "Nb", "C", "C", "C", "Mo", "Mo", "Mo", "Mo", "Mo", "Mo", "Mo", "Mo", "Mo", "Mo", "Mo", "Mo", "Mo", "Mo", "Mo", "Mo", "Mo", "Mo", "Mo", "Mo", "Mo", "Mo", "Mo", "Mo"], "positions_angstrom": [[-1.582, 6.713, 5.678], [1.582, 2.238, 5.678], [-1.582, 2.238, 5.678], [-1.582, 4.476, 5.5], [-4.747, 4.476, 5.5], [1.582, 4.476, 5.5], [-3.165, 4.476, 6.98], [-0.0, 0.0, 6.98], [-0.0, 4.476, 6.98], [-3.164, 6.713, 7.043], [0.0, 2.238, 7.043], [-3.164, 2.238, 7.043], [-1.582, 6.713, 8.652], [1.582, 2.238, 8.652], [-1.582, 2.238, 8.652], [-1.582, 4.475, 8.652], [-4.747, 4.475, 8.652], [1.582, 4.475, 8.652], [-3.158, 4.5, 10.198], [-0.008, -0.016, 10.198], [0.0, 4.478, 10.218], [-3.165, 6.714, 10.271], [0.017, 2.236, 10.276], [-3.179, 2.24, 10.276], [-1.563, 6.726, 11.904], [1.558, 2.231, 11.911], [-1.582, 2.241, 11.907], [-1.569, 4.489, 11.803], [-4.748, 4.476, 11.759], [1.567, 4.462, 11.804], [-3.182, 4.487, 13.195], [0.014, -0.011, 13.197], [-0.002, 4.482, 13.277], [-3.17, 6.714, 13.938], [-0.032, 2.192, 13.506], [-3.131, 2.288, 13.505], [-1.187, 7.36, 15.209], [0.548, 9.715, 15.65], [-1.977, 10.536, 15.217], [-4.744, 11.186, 14.992], [-3.71, 8.184, 15.652], [-3.162, 13.422, 15.818], [-0.506, 5.992, 17.741], [1.004, 8.143, 17.719], [-1.582, 8.948, 17.66], [-4.168, 9.756, 17.719], [0.001, 11.186, 17.749], [-2.657, 11.906, 17.743], [-1.054, 7.455, 19.939], [0.528, 9.693, 19.939], [-2.109, 10.439, 19.939], [-4.746, 11.185, 19.939], [-3.691, 8.201, 19.939], [-3.164, 13.422, 19.939], [-0.527, 5.963, 22.162], [1.056, 8.201, 22.162], [-1.581, 8.947, 22.162], [-4.218, 9.693, 22.162], [0.001, 11.185, 22.162], [-2.636, 11.93, 22.162]]}, "structure_relaxed_by_DFT": {"cell_angstrom": [[3.165, 4.475, 0.0], [-6.329, 4.475, 0.0], [0.0, 0.0, 27.662]], "elements": ["Nb", "Nb", "Nb", "C", "C", "C", "Nb", "Nb", "Nb", "C", "C", "C", "Nb", "Nb", "Nb", "C", "C", "C", "Nb", "Nb", "Nb", "C", "C", "C", "Nb", "Nb", "Nb", "C", "C", "C", "Nb", "Nb", "Nb", "C", "C", "C", "Mo", "Mo", "Mo", "Mo", "Mo", "Mo", "Mo", "Mo", "Mo", "Mo", "Mo", "Mo", "Mo", "Mo", "Mo", "Mo", "Mo", "Mo", "Mo", "Mo", "Mo", "Mo", "Mo", "Mo"], "positions_angstrom": [[-1.582, 6.713, 5.678], [1.582, 2.238, 5.678], [-1.582, 2.238, 5.678], [-1.582, 4.476, 5.5], [-4.747, 4.476, 5.5], [1.582, 4.476, 5.5], [-3.165, 4.476, 6.98], [-0.0, 0.0, 6.98], [-0.0, 4.476, 6.98], [-3.164, 6.713, 7.043], [0.0, 2.238, 7.043], [-3.164, 2.238, 7.043], [-1.582, 6.713, 8.652], [1.582, 2.238, 8.652], [-1.582, 2.238, 8.652], [-1.582, 4.475, 8.652], [-4.747, 4.475, 8.652], [1.582, 4.475, 8.652], [-3.165, 4.492, 10.236], [0.0, -0.012, 10.236], [0.0, 4.478, 10.268], [-3.165, 6.715, 10.239], [0.011, 2.241, 10.254], [-3.175, 2.238, 10.253], [-1.563, 6.725, 11.856], [1.563, 2.224, 11.858], [-1.582, 2.237, 11.894], [-1.582, 4.482, 11.812], [-4.747, 4.475, 11.774], [1.582, 4.468, 11.814], [-3.187, 4.495, 13.203], [0.023, -0.022, 13.204], [-0.001, 4.479, 13.259], [-3.163, 6.71, 13.967], [-0.03, 2.169, 13.491], [-3.13, 2.306, 13.488], [-1.111, 7.381, 15.279], [0.538, 9.752, 15.652], [-2.044, 10.507, 15.281], [-4.743, 11.184, 15.034], [-3.696, 8.138, 15.651], [-3.159, 13.416, 15.798], [-0.496, 5.991, 17.725], [1.016, 8.143, 17.709], [-1.579, 8.944, 17.664], [-4.174, 9.746, 17.71], [0.004, 11.182, 17.757], [-2.661, 11.897, 17.727], [-1.051, 7.453, 19.928], [0.531, 9.69, 19.928], [-2.106, 10.436, 19.928], [-4.743, 11.182, 19.928], [-3.688, 8.199, 19.928], [-3.161, 13.42, 19.928], [-0.524, 5.961, 22.151], [1.058, 8.199, 22.151], [-1.579, 8.945, 22.151], [-4.216, 9.69, 22.151], [0.003, 11.182, 22.151], [-2.634, 11.928, 22.151]]}, "notes_on_the_results": {"warnings": ["The ceramic's highest atom, from which the height is taken, is one C that stands 0.58 Å higher than the top of the bare face. It needn't have risen alone."]}, "run_times": ["search of a film's placings with PET-MAD (60 atoms): 32 s on 16 vCPUs (AMD EPYC).", "r²SCAN+rVV10 relaxation of a slab, 5 runs (24 to 60 atoms): 42 to 158 s each on 16 vCPUs (AMD EPYC)."]}